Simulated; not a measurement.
{"formula": "Sr2Ir2Al3", "space_group": "C2/m", "property": "relaxed structure and formation energy", "method": {"name": "r²SCAN", "program": "our DFT code", "known_error": "On alloys and other crystals with few anions or none in our tests, it missed measured formation enthalpies by 0.05 eV per atom and volumes by 1.5% on average. Its competing phases and elements may have used any of our builds. Put on one zero, their energies agreed within 0.13 meV per atom in nine of ten, but about one magnetic run in fifty ended in another state."}, "notes": ["A learned potential took the relaxation's first steps, and DFT finished it. No distortion of lower symmetry was looked for, except any that an order of spins or orbitals brings, so the crystal may be unstable against one.", "The values with spin–orbit coupling rest on a further run, with no atom moved. All the others leave it out. In our tests on six compounds, our DFT code and VASP differed by 0.01 eV per atom on average in the coupling's effect on the formation energy.", "The hull is built from a list of measured and predicted phases of these elements, in the same method. Most of those were relaxed by a learned potential and then loosely by DFT, which in a few left the potential's cell as it was.", "In our tests the cohesive energies of 22 transition metals missed by 0.4 eV per atom on average, and a compound carries its elements' errors in proportion.", "The states at the Fermi level are averaged over about 0.1 eV.", "A label such as Al1 counts that element's sites, in the structure's order.", "The formation energy is relative to fcc Sr (ferromagnetic in r²SCAN, unlike the real metal; the moments lower that metal by about 8 meV per Sr atom), fcc Ir and fcc Al.", "Our list of phases has no other structure of this formula, so none was compared."], "structure": {"cell": {"a": 11.464, "b": 4.088, "c": 7.539, "beta": 120.26}, "sites": [["Sr", "4i", 0.3608, 0, 0.233], ["Ir", "4i", 0.3749, 0, 0.79], ["Al", "2a", 0, 0, 0], ["Al", "4i", 0.1615, 0, 0.4319]], "relaxed_in": "r²SCAN", "before_relaxation": {"source": "a calculated one from the Alexandria database", "space_group": "C2/m", "cell": {"a": 11.474, "b": 4.076, "c": 7.596, "beta": 119.8}, "sites": [["Sr", "4i", 0.3612, 0, 0.2335], ["Ir", "4i", 0.3732, 0, 0.7893], ["Al", "2a", 0, 0, 0], ["Al", "4i", 0.1587, 0, 0.4338]]}}, "values": {"formation_energy_eV_per_atom": -0.688, "energy_above_hull_meV_per_atom": 21, "cohesive_energy_eV_per_atom": 4.78, "band_gap_eV": 0.0, "states_at_fermi_level_per_eV_per_atom": 0.51, "unenhanced_sommerfeld_coefficient_mJ_per_K2_per_mol_of_atoms": 1.2, "density_g_per_cm3": 6.97, "volume_Å3_per_atom": 21.8, "magnetic_order": "none", "formation_energy_with_spin_orbit_eV_per_atom": -0.676, "band_gap_with_spin_orbit_eV": 0.0, "states_at_fermi_level_with_spin_orbit_per_eV_per_atom": 0.5, "dimensions_of_bonding": 3, "is_polar": false, "nearest_neighbours_Å": {"Ir–Al": 2.54, "Sr–Ir": 3.12}, "neighbours": {"Sr": "4 Ir (1 at 3.12, 2 at 3.32 and 1 at 3.42 Å), 8 Al at 3.30 to 3.62 Å and 3 Sr (1 at 3.67 and 2 at 3.74 Å)", "Ir": "5 Al (4 at 2.54 and 1 at 2.57 Å), 1 Ir at 3.02 Å and 4 Sr (1 at 3.12, 2 at 3.32 and 1 at 3.42 Å)", "Al1": "4 Ir at 2.54 Å, 2 Al at 2.82 Å and 6 Sr (4 at 3.55 and 2 at 3.59 Å)", "Al2": "3 Ir (2 at 2.54 and 1 at 2.57 Å), 3 Al (2 at 2.69 and 1 at 2.82 Å) and 5 Sr (1 at 3.30, 2 at 3.36 and 2 at 3.62 Å)"}, "lowest_mixture_of_other_formulas": [{"formula": "SrIrAl2", "space_group": "Cmcm", "share_of_atoms": 0.571, "formation_energy_eV_per_atom": -0.721, "structure_is_by_analogy": true}, {"formula": "IrAl", "space_group": "Pm-3m", "share_of_atoms": 0.286, "formation_energy_eV_per_atom": -1.037, "structure_is_from": "the Materials Project"}, {"formula": "Sr", "share_of_atoms": 0.143}], "energy_above_that_mixture_meV_per_atom": 21}, "notes_on_the_results": {"notes": ["The relaxed crystal is itself among the listed phases, one from Alexandria.", "No lower state came from starting with parallel or opposed spins."]}, "run_times": {"relaxation_and_ground_state": ["The learned potential PET-MAD, first guess at the structure, which DFT may not use (7 atoms): 11 s on 4 vCPUs (AMD EPYC).", "Our DFT code, r²SCAN single point, 6 runs (7 atoms): from 6 s (200 k-points, light settings) to 21 s (200 k-points, spin-polarised, light settings) on 4 vCPUs (AMD EPYC), summing to 79 s.", "Our DFT code, r²SCAN single point, 5 runs: from 6 s (14 atoms, 100 k-points, spin-polarised, light settings) to 10 s (14 atoms, 120 k-points, spin-polarised, light settings) on 16 vCPUs (AMD EPYC), summing to 42 s.", "Our DFT code, r²SCAN relaxation (7 atoms, 240 k-points, 6 steps): 12 s on 16 vCPUs (AMD EPYC).", "Our DFT code, r²SCAN single point with band energies (7 atoms, 288 k-points, bands at 386 k-points): 7 s on 16 vCPUs (AMD EPYC).", "Our DFT code, r²SCAN single point with density of states (7 atoms, 135 k-points, 1,080-point k-mesh for the density of states): 12 s on 16 vCPUs (AMD EPYC).", "Our DFT code, r²SCAN+SOC single point with density of states (7 atoms, 135 k-points, 1,080-point k-mesh for the density of states): 18 s on 16 vCPUs (AMD EPYC).", "Together these used 30 vCPU-minutes."]}}